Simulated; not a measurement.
{"formula": "Yb3GeO", "space_group": "Pnma", "property": "plasma frequency and Fermi velocity", "method": {"name": "r²SCAN", "program": "The DFT code and BoltzTraP2 26.3.1", "known_error": "In our tests on 28 metals, its plasma frequencies missed the measured ones by 13% in the median and were mostly too high, most of all in the magnets Fe and FeSn, at 1.7 and 2.6 times the measured."}, "notes": ["BoltzTraP2 interpolated the bands from 629 irreducible k-points. The sums over the Fermi surface are at 300 K, without spin–orbit coupling. The plasma frequency is Drude's, unscreened. All electrons are taken to have one mean free path λ, which isn't calculated. Correlations that make electrons heavier are left out.", "The remaining notes are on the crystal's structure and ground state.", "r²SCAN binds trivalent Yb too weakly, by about 0.6 eV for each Yb atom beyond its usual error, and divalent YbCl₂ by 0.4, in our tests against measurement."], "caution": "Some of these results are doubtful; see the notes after them.", "structure": {"cell": {"a": 6.594, "b": 9.401, "c": 6.554}, "sites": [["Yb", "4c", 0.0056, 0.25, 0.048], ["Yb", "8d", 0.2108, 0.0244, 0.7105], ["Ge", "4c", 0.4731, 0.25, 0.993], ["O", "4a", 0, 0, 0]], "relaxed_in": "r²SCAN", "starting_structure": "a calculated one from the Materials Project"}, "values": {"plasma_frequency_eV": 0.87, "rms_fermi_velocity_1e5_m_per_s": 1.75, "resistivity_times_mean_free_path_1e-16_ohm_m2": 138, "lowest_plasma_frequency_eV": 0.87, "highest_plasma_frequency_eV": 0.88, "resistivity_times_mean_free_path_along_best_axis_1e-16_ohm_m2": 137, "resistivity_times_mean_free_path_along_worst_axis_1e-16_ohm_m2": 140}, "ground_state": {"method": "r²SCAN", "program": "dft", "energy_above_hull_meV_per_atom": 0, "magnetic_order": "none"}, "notes_on_the_results": {"notes": ["The plasma frequency is 0.88 eV along b, 0.87 along c and 0.87 along a, with a root mean square of 0.87. On their own k-mesh, these sums have 0.19 states per eV and atom at the Fermi level.", "The resistivity times λ is 137 × 10⁻¹⁶ Ω m² along b, 138 along c and 140 along a, with a harmonic mean of 138.", "r²SCAN puts ytterbium's filled 4f states too high, so the real crystal may be a semiconductor, with no Fermi surface.", "In this method it has few carriers, whose number rests on a slight overlap of the bands, so these figures are only rough.", "The remaining notes are on the crystal's structure and ground state.", "r²SCAN puts ytterbium's filled 4f states too high, which often closes a gap. In that functional the crystal's electrons nearly fill whole bands, so the real one may well be a semiconductor.", "Spin–orbit coupling takes the ground state's density of states at the Fermi level from 0.29 to 4.72 per eV per atom. So large a change may come from a sharp peak, and is then unreliable."]}, "run_times": {"this_property": ["r²SCAN single point with band energies, 8 runs (20 atoms, 120 k-points): from 22 s (bands at 45 k-points) to 96 s (bands at 320 k-points) on 16 vCPUs (AMD EPYC), summing to 9.1 min.", "BoltzTraP2, band interpolation and Boltzmann transport, 4 runs (20 atoms, 88 bands): from 7 s (45 irreducible k-points) to 14 s (629 irreducible k-points) on 4 vCPUs (Intel Xeon), summing to 36 s.", "Together these used 2.5 vCPU-hours."]}}